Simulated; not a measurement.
{"formula": "TaRh2", "space_group": "Pnma", "property": "Bader charges", "method": {"name": "r²SCAN, with Bader's analysis of the density", "program": "our DFT code", "known_error": "In our tests on over 100 crystals, our DFT code's and VASP's mean charges of an element differed by 0.01 e in the median, and by about 0.3 e at most, in perchlorates, where our DFT code's match a calculation with all the electrons."}, "notes": ["Sites are numbered by element in the order of the structure's list, and are given only where an element's atoms differ by 0.05 e or more.", "A Bader charge is not an oxidation state: in a salt it's usually smaller, and in an alloy it also counts how the atoms share the space.", "Our own script averages the atoms' charges, and gives any maximum of the density on a bond between two like atoms of a non-metal or metalloid to those atoms.", "Electrons between the atoms, as in an electride, count as an atom's unless the density has a maximum there.", "The values leave out spin–orbit coupling."], "caution": "The crystal's structure or ground state is in some doubt; see the notes after the results.", "values": {"mean_charges_e": {"Ta": 1.55, "Rh": -0.78}, "charges_of_unlike_sites_e": {"Rh1": -0.74, "Rh2": -0.82}, "mean_basin_volumes_Å3": {"Ta": 12.4, "Rh": 16.5}}, "structure": {"cell": {"a": 5.376, "b": 4.199, "c": 8.035}, "sites": [["Ta", "4c", 0.1759, 0.25, 0.1078], ["Rh", "4c", 0.0593, 0.25, 0.7825], ["Rh", "4c", 0.1594, 0.25, 0.4346]], "relaxed_in": "r²SCAN", "starting_structure": "a calculated one from the Materials Project"}, "ground_state": {"method": "r²SCAN", "program": "our DFT code", "energy_above_hull_meV_per_atom": 12, "magnetic_order": "none"}, "notes_on_the_results": {"notes": ["The remaining notes are on the crystal's structure and ground state.", "The crystal lies 12 meV per atom above another structure of this formula, one from our own calculations in space group I4_1/amd."]}, "run_times": {"this_property": ["Our DFT code, r²SCAN single point with Bader charges (12 atoms, 500 k-points): 18 s on 16 vCPUs (Intel Xeon)."]}}